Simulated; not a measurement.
{"formula": "RuO2", "space_group": "Pa-3", "property": "surface energy and work function", "of": {"face": "(1 1 0)", "termination": "O, with Ru2O2 at 0.68 Å beneath it as cut"}, "method": {"name": "r²SCAN on a slab", "program": "dft", "known_error": "In our r²SCAN tests on four faces of Fe and Ni, work functions were 0.25 to 1.0 eV too low, and Fe's mean surface energy matched measurement; other magnets' are untested."}, "notes": ["Those differ slightly, which adds to the error of any difference between the runs, and can by itself fail a check.", "The slab was started in the crystal's magnetic order, and no other was tried at the face.", "The surface stress is rough: in our test on one face of a metal, it went from 0.8 to 1.9 N/m with the mesh and the thickness.", "The moments are sizes, for each element's outermost atoms, however deep those lie. Each is within a sphere whose radius is about 0.4 of its atom's shortest bond, so a change in that bond at the face changes the value by that alone.", "The cut breaks 18.0 Ru–O (1.98 to 1.99 Å) bonds per nm², for the two new faces together.", "The slab is bare and stoichiometric. A learned potential (PET-OMat) chose its cut and starting positions, from which r²SCAN relaxed it. A reconstruction may have been missed, and no other thickness was tried.", "The remaining notes are on the crystal's structure and ground state.", "A real form can lie above another if it is made at high pressure or temperature. DFT can also misrank two forms, as r²SCAN puts rutile above anatase, and hcp Co above bcc.", "Without a U, r²SCAN can turn an insulating oxide or halide with moments into a metal.", "r²SCAN can give a metal moments that are too large, or that the real one lacks, and can choose the wrong order."], "caution": "The crystal's structure or ground state is in some doubt; see the notes after the results.", "structure": {"cell": {"a": 4.848}, "sites": [["Ru", "4a", 0, 0, 0], ["O", "8c", 0.3503, 0.3503, 0.3503]], "relaxed_in": "r²SCAN", "starting_structure": "a calculated one from the Materials Project", "slab": {"atoms": 36, "thickness_A": 10.3, "surface_cell": {"a": 4.86, "b": 6.85, "gamma": 90.0}}}, "values": {"surface_energy_J_per_m2": 1.86, "work_function_eV": 5.0, "tensile_surface_stress_averaged_over_directions_N_per_m": -0.3, "outer_atoms_move_out_from_slab_middle_A": {"O": 0.04}, "moment_within_spheres_of_topmost_atoms_μB": {"Ru": 0.56}, "their_moment_within_spheres_in_the_crystal_μB": {"Ru": 0.57}}, "measured": ["Measured on RuO2 (P42/mnm): work function 4.9 eV.", "Measured on RuO2 (P42/mnm): work function 4.8 eV."], "ground_state": {"method": "r²SCAN", "program": "dft", "energy_above_hull_meV_per_atom": 74, "magnetic_order": "antiferromagnetic"}, "notes_on_the_results": {"notes": ["The remaining notes are on the crystal's structure and ground state.", "The crystal lies 74 meV per atom above another structure of this formula, a measured one (COD 9007541) in space group P4_2/mnm.", "The ground state leaves out spin–orbit coupling, which is strong on Ru, and can change or remove the moments, and with them the order and any gap."]}, "run_times": {"this_property": ["The learned potential PET-OMat, first guess at the structure, which DFT may not use (12 atoms): 11 s on 4 vCPUs (Intel Xeon).", "The learned potential PET-OMat, screening and relaxations of candidate slabs, 3 runs (at most 96 atoms): from 76 s (1 face) to 2.9 min (8 faces) on 16 vCPUs (AMD EPYC), summing to 5.8 min.", "r²SCAN relaxation in a fixed cell, 3 runs (spin-polarised, cell with vacuum): from 90 s (48 atoms, 36 k-points, 5 steps) to 3.6 min (36 atoms, 64 k-points, 4 steps) on 16 vCPUs, summing to 7.5 min.", "r²SCAN single point, 3 runs (spin-polarised): from 5 s (12 atoms, 2,016 k-points) to 7 s (48 atoms, 64 k-points, cell with vacuum) on one H100 GPU, summing to 17 s.", "r²SCAN single point, 2 runs (spin-polarised): 39 s (12 atoms, 1,824 k-points) and 2.9 min (36 atoms, 96 k-points, cell with vacuum) on 16 vCPUs (AMD EPYC).", "r²SCAN single point (36 atoms, 144 k-points, spin-polarised, cell with vacuum): 12 min on 16 vCPUs (AMD EPYC).", "Together these used 7.6 vCPU-hours and 17 s of an H100.", "These runs were for 3 cuts of its faces together."]}}